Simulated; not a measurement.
{"formula": "Ca2Si", "space_group": "Fm-3m", "property": "electronic permittivity and Born charges", "method": {"name": "HSE06 perturbation theory, with the ions held, on the structure from r²SCAN", "program": "dft", "known_error": "In our tests of HSE06 on 19 crystals without moments, the electronic permittivity was typically 2% from the measured one, and at worst 35% too low."}, "notes": ["The indices and the reflectance, at normal incidence, hold well below the gap and above the vibrations, and the polarisability is by Clausius and Mossotti's relation.", "The structure's stability wasn't tested in HSE06."], "caution": "Some of these results are doubtful; see the notes after them.", "structure": {"cell": {"a": 7.16}, "sites": [["Ca", "8c", 0.25, 0.25, 0.25], ["Si", "4a", 0, 0, 0]], "relaxed_in": "r²SCAN", "starting_structure": "a calculated one from the Materials Project"}, "values": {"electronic_permittivity": 9.27, "refractive_index": 3.04, "principal_refractive_indices": [3.044, 3.044, 3.044], "birefringence": 0.0, "reflectance_below_the_gap": 0.255, "electronic_polarisability_Å3_per_formula_unit": 16.1, "electronic_permittivity_tensor": [[9.27, 0, 0], [0, 9.27, 0], [0, 0, 9.27]], "born_charges_e": [{"site": "Ca", "mean": 1.74}, {"site": "Si", "mean": -3.48}]}, "measured": ["Measured on Ca2Si (Pnma): refractive index 3.53 (film, transmission and reflection spectra)."], "ground_state": {"method": "r²SCAN", "program": "dft", "energy_above_hull_meV_per_atom": 0, "magnetic_order": "none"}, "notes_on_the_results": {"notes": ["Where the gap without exact exchange is narrow or closed, as it is here, HSE06's electronic permittivity can be far off.", "The remaining notes are on the crystal's structure and ground state.", "At its size, the gap in r²SCAN is typically 20 to 40% too narrow, by our tests, and can be under half the real one."]}, "run_times": {"this_property": ["HSE06 single point (3 atoms, 5×5×5 k-mesh): 7 s on 16 vCPUs (Intel Xeon).", "HSE06 DFPT permittivity and Born charges with their ground state (3 atoms, 5×5×5 k-mesh, 6×6×6 k-mesh for the field's response in a reduced basis, 10×10×10 k-mesh for the sum of the electric susceptibility, 3×3×3 k-mesh for the exact exchange in that response): 64 s on 16 vCPUs (Intel Xeon).", "Together these used 19 vCPU-minutes."]}}